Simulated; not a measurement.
{"formula": "Ba4OI6", "space_group": "P6_3mc", "property": "band gap", "method": {"name": "HSE06, without phonons or spin–orbit coupling, but for the values that name the coupling", "program": "dft", "known_error": "In our tests on crystals other than halides to which it gave 4 to 6 eV, HSE06 missed 14 measured band gaps by 0.4 eV on average, nearly always too narrow, and 28 edges of absorption by as much, either way."}, "notes": ["HSE06's band edges were sought on its k-mesh, at points where the ground state's bands lie at or near their edges, and where its own levels pointed to a narrower gap. So a place that symmetry doesn't fix is usually taken from those bands, and is only rough.", "The change that spin–orbit coupling makes to the gap is from HSE06 made self-consistent with it.", "HSE06's band edges weren't searched for again with the coupling, so its gap with that may really be narrower.", "Coordinates of k are in the reciprocal axes of the conventional cell."], "caution": "The crystal's structure or ground state is in some doubt; see the notes after the results.", "values": {"band_gap_eV": 4.99, "gap_type": "indirect, but nearly direct", "valence_top_at": "Γ", "conduction_bottom_at": "near k = (0.5, 0, 0.13)", "least_direct_gap_eV": 5.01, "least_direct_gap_at": "near k = (0.5, 0, 0.13)", "band_gap_with_spin_orbit_eV": 4.64, "gap_type_with_spin_orbit": "indirect", "least_direct_gap_with_spin_orbit_eV": 4.75}, "structure": {"cell": {"a": 10.879, "c": 8.428}, "sites": [["Ba", "2b", "1/3", "2/3", 0], ["Ba", "6c", 0.2041, 0.7959, 0.393], ["O", "2b", "1/3", "2/3", 0.2989], ["I", "6c", 0.1363, 0.8637, 0.0083], ["I", "6c", 0.4679, 0.5321, 0.6966]], "relaxed_in": "r²SCAN+rVV10", "starting_structure": "a measured one from the Crystallography Open Database"}, "ground_state": {"method": "r²SCAN+rVV10", "program": "dft", "energy_above_hull_meV_per_atom": 0, "band_gap_eV": 4.42, "band_gap_with_spin_orbit_eV": 4.11, "magnetic_order": "none"}, "notes_on_the_results": {"notes": ["The remaining notes are on the crystal's structure and ground state.", "The ground state's band edges weren't searched for again with spin–orbit coupling, so its gap with that may be too wide."]}, "run_times": {"this_property": ["HSE06 single point with band energies, 2 runs (22 atoms): 26 s (2×2×2 k-mesh, bands at 1 k-point) and 62 s (12 k-points, bands at 5 k-points) on 32 vCPUs (AMD EPYC).", "HSE06+SOC single point with band energies (22 atoms, 2×2×2 k-mesh, bands at 1 k-point): 2.6 min on 32 vCPUs (AMD EPYC).", "Together these used 2.2 vCPU-hours."]}}